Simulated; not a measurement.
{"what": "Modifying a surface, as before an etch: added HF, on fluorinated MgO(111), with 13.1 bridging F per nm²", "coverage": "1 HF molecule in the cell, which is 1.1 per nm², or 1/12 for each (1×1) cell of the unreconstructed face", "series": "The coverage changes, through 1, 2, 4, 6 and 8 in the cell.", "method": "Plane-wave PAW DFT in our DFT code, with a smooth cutoff centred on 570 eV, a Γ-centred 2×2 mesh, a dipole correction, and Gaussian smearing of 0.02 eV, extrapolated to zero. Slabs and gases were relaxed in r²SCAN+rVV10. RPBE, rev-vdW-DF2 and HSE06 are single points on the r²SCAN+rVV10 structures and lattice, and of those only rev-vdW-DF2 has dispersion. The cell keeps the untreated lattice, so a modified layer can be strained. Energies have no zero-point, thermal or spin–orbit terms, and none is a barrier. Each slab's energy had a search for lower electronic states, spin-polarised ones included (a lighter one in HSE06). Each gas is the lowest of a few shapes, in each functional's own lowest spin, which needn't be the measured ground state.", "starting_surface": "Mg₃₆F₂₄O₂₄, over 91.5 Å². The slab was cut from the bulk crystal, with 3 layers of Mg, of which the lowest is held. Its outer plane is of F. Its back has the same ending, which is held too.", "search": "Basin hopping with short anneals, on the learned potentials PET-MAD-XS and PET-MAD-S (1.6), which have no spin, tried 3,642 structures, with the added atoms on the surface, in its bonds and beneath it. The surface's own atoms could move, but none was added or lost. A structure didn't count if a molecule had come off (but for a hydride that hydrogen bonds hold), if two like added atoms had bonded, if one lay among the held atoms, or if it stood over 6 Å above the starting top. DFT calculated 3 of them and relaxed 2, with PET-MAD-S choosing the optimiser's steps. The lowest in this cell needn't be the real surface's form, nor one that it can reach.", "known_errors": "This surface's values haven't been checked against measurements. On elemental metals, r²SCAN+rVV10 overbound 14 measured adatoms by a mean 12% of their bonds (0.41 eV), and RPBE erred by 5%. Against nine measured enthalpies of reactions among main-group gases, the bare electronic energies were off by a mean 2% (0.16 eV) in r²SCAN+rVV10, 8% in RPBE, 5% in rev-vdW-DF2 and 2% in HSE06. Against four of tungsten's fluorides, which also lack spin–orbit coupling, r²SCAN+rVV10 overbound by a mean 7% (0.9 eV). Removal energies haven't been checked against measurements, and aren't etch rates. They can jump by several eV between coverages, with how well the hole heals. Of about 1,600 whose remaining atoms another calculation also reached, a fifth were over 10% lower with the rest in its lowest known form. RPBE's removal energies can be far below the others'. In one test each on Si, TiN and HfO₂, relaxing the slabs in RPBE at its own volume raised them by 1, 5 and 19% (up to 0.65 eV), which closed under a fifth of that difference. A second search, twice as hard and from another seed, ended over 0.05 eV a cell above or below the first in 3 of 78 plain overlayers, and in 33 of 76 rebuilt layers. Those 33 differed by a median 3% of the mean reaction energy (0.04 eV), and four by over 10%. On the same structures and one k-point, VASP differed from our DFT code by a mean 0.7% in both 173 reaction energies (0.01 eV) and 100 removal energies (0.03 eV).", "lowest_structure_in_r²SCAN+rVV10": "The added atoms lie on the surface, and break none of its back bonds. Still whole: 1 of the 1 HF.", "reaction_energies_eV (negative is downhill)": [{"reaction": "HF(g) → HF(surface, split or whole)", "mean_from_the_starting_surface": {"r²SCAN+rVV10": -0.16, "RPBE": -0.02, "rev-vdW-DF2": -0.13, "HSE06": -0.08}, "methods_on_its_sign": "too near zero to tell"}], "taking_off_an_atom": {"about": "The energy to take one atom of the surface into the gas, alone or with ligands from within 5 Å. PET-MAD-S ranked up to 12 unlike atoms that have enough within that reach, mostly with only their own and the nearest others, and DFT relaxed what the easiest of those left behind. That had no further search, so each value is an upper bound on its reaction's energy in this cell. A lone atom was taken from a modified site. Bonds and moves are net changes, since a like atom can drop into the hole. Only these products were tried.", "from_this_surface": [{"leaves_as": "MgF₂(g)", "its_unpaired_electrons_in_r²SCAN+rVV10": 0, "energy_eV": {"r²SCAN+rVV10": 5.64, "RPBE": 4.02, "rev-vdW-DF2": 4.9, "HSE06": 5.01}, "methods_on_the_sign": "they agree", "bonds_cut": {"Mg–O": 3, "Mg–F": 4, "F–H": 1}, "net_bonds_gained_by_the_rest": {"F–H": 2}, "its_ligands": "It had 2 of its 2 ligands, but by the net change it left 1 of those behind, and took 1 from other atoms.", "atoms_tried": 1, "largest_move_of_the_rest_Å": 2.2}]}, "the_modified_layer": {"about": "All in r²SCAN+rVV10, as means over each group. For the surface's own atoms, two numbers are the values before and after the modification. Bonds are judged by distance. A back bond joins two of the starting surface's atoms, other than H and terminal groups, and counts as broken once it's 25% longer or another atom has gone into it. ICOHP (more negative for a stronger covalent bond, and not a bond energy) and the bond order ICOBI come from our DFT code's own, still provisional projection, and compare only between bonds of the same elements. Bader's charges are left out where their basins are in doubt. Löwdin's depend on the projection, and show only trends. An H on an anion can lie near enough to Mg to count as bonded to it, here and in the removals, which is only a contact.", "added_atoms": [{"atoms": "1 F, bonded to 1 H", "height_over_those_Å": 0.91, "Bader_charge_e": -0.74, "Löwdin_charge_e": -0.47, "F–H": {"length_Å": 0.927, "ICOHP_eV": -9.52, "ICOBI": 0.69}}, {"atoms": "1 H, bonded to 1 F", "height_over_those_Å": -0.91, "Bader_charge_e": 0.73, "Löwdin_charge_e": 0.49, "H–F": {"length_Å": 0.927, "ICOHP_eV": -9.52, "ICOBI": 0.69}}], "lowest_and_highest_added_atom_over_the_starting_top_Å": [1.8, 2.71], "mean_distance_to_the_nearest_like_added_atom_Å": {"F": 10.28, "H": 10.28}, "broken_back_bonds_in_the_cell": 0, "held_by_hydrogen_bonds_alone": {"HF": 1}}, "levels_eV": {"about": "The edges are the highest filled and lowest empty levels on the mesh, from the vacuum over the top face. The whole slab's are often states of its untreated back, so the upper half's take only levels with a third or more of their weight above about the starting slab's middle, and can jump by 1 eV or more as a level crosses that share. They are a thin slab's, which may be surface states, and aren't the bulk's ionisation energy or electron affinity.", "edges": {"r²SCAN+rVV10": {"before": {"whole_slab": [-8.13, -1.89], "upper_half": [-8.13, -1.89]}, "after": {"whole_slab": [-8.93, -2.69], "upper_half": [-8.93, -2.69]}}, "HSE06": {"before": {"whole_slab": [-8.96, -1.81], "upper_half": [-8.96, -1.81]}, "after": {"whole_slab": [-9.77, -2.6], "upper_half": [-9.77, -2.6]}}}, "rise_of_the_vacuum_level_over_the_held_atoms'_potential": {"r²SCAN+rVV10": 0.8, "RPBE": 0.79, "rev-vdW-DF2": 0.8, "HSE06": 0.81}}, "other_structures": {"others_that_r²SCAN+rVV10_relaxed_to_within_0.01_to_0.2_eV_a_cell": 0, "some_with_other_sites_or_bonds (which needn't be the next lowest)": [{"r²SCAN+rVV10_energy_above_this_one_eV_a_cell": 0.64, "added_atoms": "1 F bonded to 1 Mg; 1 H bonded to 1 O. Broken bonds of the surface's own: 3."}]}, "structure": {"about": "Relaxed in r²SCAN+rVV10, in Cartesian Å, and without its 36 deepest atoms.", "cell": [[10.276, 0.0, 0.0], [-5.138, 8.899, 0.0], [0.0, 0.0, 26.0]], "added": ["F 3.20 5.62 11.49", "H 3.32 5.78 10.58"], "others": ["F 3.42 5.93 8.80", "F -1.71 2.97 8.78", "F 3.42 0.00 8.78", "F 0.85 1.48 8.78", "F 5.99 1.49 8.78", "F -1.71 5.94 8.78", "F 5.99 7.42 8.77", "F 3.43 8.89 8.77", "F 5.99 4.45 8.77", "F 0.86 7.41 8.77", "F 3.43 2.98 8.77", "F 0.86 4.46 8.77", "Mg -0.86 4.45 7.82", "Mg 4.28 1.49 7.82", "Mg -0.86 7.42 7.82", "Mg 1.71 0.00 7.82", "Mg 6.85 2.97 7.82", "Mg 1.71 2.97 7.82", "Mg 9.42 1.49 7.82", "Mg -3.42 5.94 7.82", "Mg 6.85 0.00 7.82", "Mg 4.28 7.43 7.80", "Mg 4.29 4.44 7.80", "Mg 1.70 5.94 7.80", "O 5.13 5.94 6.60", "O 2.57 7.41 6.60", "O 2.57 4.46 6.60", "O 2.57 1.49 6.60", "O -2.57 7.42 6.60", "O 5.14 0.00 6.60", "O 7.70 4.45 6.60", "O 0.00 2.97 6.60", "O 7.71 1.48 6.60", "O 0.00 0.00 6.60", "O 5.14 2.97 6.60", "O 0.00 5.94 6.60", "Mg 3.42 0.00 5.39", "Mg -1.71 2.97 5.39", "Mg 0.86 1.49 5.39", "Mg 5.99 1.49 5.39", "Mg -1.71 5.94 5.39", "Mg 0.85 4.45 5.39", "Mg 3.42 2.97 5.39", "Mg 5.99 4.45 5.39", "Mg 0.85 7.42 5.39", "Mg -4.28 7.42 5.39", "Mg 8.56 0.00 5.39", "Mg 3.42 5.94 5.38"]}, "run_times": ["r²SCAN+rVV10 relaxation of the starting surface in our DFT code, with other functionals' single points (84 atoms): 202 s on 16 vCPUs (AMD EPYC).", "r²SCAN+rVV10 relaxations of a gas in our DFT code, with other functionals' single points, 2 runs (2 to 3 atoms): 746 to 1,851 s each on 8 vCPUs (AMD EPYC, Intel Xeon).", "relaxations with the treatment undone, on the learned potential PET-MAD-S (1.6): 14 s on 16 vCPUs (Intel Xeon 6975P-C).", "HSE06 single points in our DFT code, from r²SCAN+rVV10's states (84 atoms): 457 s on 32 vCPUs (AMD EPYC).", "basin hopping on the learned potentials PET-MAD-XS and PET-MAD-S (1.6), 2 runs (86 atoms): 862 to 1,056 s each on 16 vCPUs (AMD EPYC, Intel Xeon).", "r²SCAN+rVV10 relaxations of a coverage's candidates in our DFT code, with other functionals' single points (86 atoms): 403 s on 16 vCPUs (AMD EPYC).", "r²SCAN+rVV10 relaxations of the surfaces that products leave behind, in our DFT code, with other functionals' single points (83 atoms): 268 s on 16 vCPUs (AMD EPYC).", "HSE06 single points in our DFT code, from r²SCAN+rVV10's states (86 atoms): 37 s on one H100."]}